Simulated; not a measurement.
{"formula": "KNaGdNbO5", "space_group": "P4/nmm", "property": "Raman spectrum", "method": {"name": "harmonic modes at Γ, from force constants by displacements in r²SCAN, and Raman tensors by perturbation theory in PBEsol, with Placzek's formula for a powder's areas at 532 nm and 300 K, off resonance", "program": "The DFT code, with our own scripts for the modes, their symmetries and their areas", "known_error": "In our tests on 11 magnets with a gap, ten of them with a U, half of 62 measured Raman lines were met within 1.2%, and nine in ten within 3.8%."}, "notes": ["Strongest means of largest area. Widths aren't calculated, and a narrow line may stand taller.", "At third order the DFT code takes a magnet only in a GGA without a U, whose gap is usually far too narrow, and the response may then be several times too large. So the lines' areas, the permittivity and any longitudinal frequency are unsettled, and nothing that rests on them counts as a value.", "Only a few kinds of bond are examined in naming a mode's motion, so it may also stretch others.", "Scattering by magnons is left out.", "The remaining notes are on the crystal's structure and ground state.", "In a wide-gap oxide of Ti, V, Nb, Ta, Mo or W, the gap in r²SCAN is typically 0 to 15% below the measured edge of absorption, by our tests.", "r²SCAN can choose the wrong magnetic order, or give one to a crystal that really has none."], "caution": "Some of these results are doubtful; see the notes after them.", "values": {"lines_allowed_by_symmetry": 18, "strongest_line_cm-1": null, "strongest_line_percent_of_area": null, "strongest_line_efficiency_1e-9_per_cm_per_sr": null, "total_efficiency_1e-9_per_cm_per_sr": null, "lines": [{"frequency_cm-1": 67, "symmetry": "B1g", "area_percent_of_strongest": null, "kinetic_energy_and_motion": "K 88%"}, {"frequency_cm-1": 91, "symmetry": "Eg", "area_percent_of_strongest": null, "kinetic_energy_and_motion": "Gd 39%, Nb 37%"}, {"frequency_cm-1": 107, "symmetry": "B1g", "area_percent_of_strongest": null, "kinetic_energy_and_motion": "Gd 88%"}, {"frequency_cm-1": 130, "symmetry": "Eg", "area_percent_of_strongest": null, "kinetic_energy_and_motion": "K 77%, Gd 15%"}, {"frequency_cm-1": 138, "symmetry": "Eg", "area_percent_of_strongest": null, "kinetic_energy_and_motion": "Gd 38%, O 25%, Na 18%"}, {"frequency_cm-1": 189, "symmetry": "A1g", "area_percent_of_strongest": null, "kinetic_energy_and_motion": "Nb 63%, Na 20%, O 16%; shifts NbO₅ groups"}, {"frequency_cm-1": 203, "symmetry": "Eg", "area_percent_of_strongest": null, "kinetic_energy_and_motion": "O 77%; turns NbO₅ groups"}, {"frequency_cm-1": 240, "symmetry": "A1g", "area_percent_of_strongest": null, "kinetic_energy_and_motion": "Na 76%"}, {"frequency_cm-1": 280, "symmetry": "Eg", "area_percent_of_strongest": null, "kinetic_energy_and_motion": "Na 62%, O 31%"}, {"frequency_cm-1": 287, "symmetry": "B2g", "area_percent_of_strongest": null, "kinetic_energy_and_motion": "O 100%; bends NbO₅ groups"}, {"frequency_cm-1": 362, "symmetry": "Eg", "area_percent_of_strongest": null, "kinetic_energy_and_motion": "O 96%; bends NbO₅ groups"}, {"frequency_cm-1": 384, "symmetry": "Eg", "area_percent_of_strongest": null, "kinetic_energy_and_motion": "O 70%, Nb 24%; bends NbO₅ groups"}, {"frequency_cm-1": 445, "symmetry": "A1g", "area_percent_of_strongest": null, "kinetic_energy_and_motion": "O 94%; bends NbO₅ groups"}, {"frequency_cm-1": 477, "symmetry": "B1g", "area_percent_of_strongest": null, "kinetic_energy_and_motion": "O 100%; bends NbO₅ groups"}, {"frequency_cm-1": 540, "symmetry": "B2g", "area_percent_of_strongest": null, "kinetic_energy_and_motion": "O 100%; stretches Nb–O antisymmetrically"}, {"frequency_cm-1": 608, "symmetry": "Eg", "area_percent_of_strongest": null, "kinetic_energy_and_motion": "O 85%; stretches Nb–O antisymmetrically"}, {"frequency_cm-1": 748, "symmetry": "A1g", "area_percent_of_strongest": null, "kinetic_energy_and_motion": "O 89%; stretches Nb–O"}, {"frequency_cm-1": 803, "symmetry": "A1g", "area_percent_of_strongest": null, "kinetic_energy_and_motion": "O 91%; stretches Nb–O"}], "optical_modes_by_where_symmetry_allows_them": {"Raman": "5A1g + 3B1g + 2B2g + 8Eg", "infrared": "6A2u + 7Eu", "neither Raman nor infrared": "A1u + A2g + 2B1u + B2u"}, "mean_electronic_permittivity_in_PBEsol": null}, "structure": {"origin_choice": 2, "cell": {"a": 5.659, "c": 8.219}, "sites": [["K", "2a", 0.75, 0.25, 0], ["Na", "2c", 0.25, 0.25, 0.2415], ["Gd", "2b", 0.75, 0.25, 0.5], ["Nb", "2c", 0.25, 0.25, 0.74], ["O", "2c", 0.25, 0.25, 0.9643], ["O", "8j", 0.0179, 0.0179, 0.6675]], "relaxed_in": "r²SCAN", "starting_structure": "a calculated one from the Materials Project"}, "ground_state": {"method": "r²SCAN", "program": "dft", "energy_above_hull_meV_per_atom": 0, "magnetic_order": "ferromagnetic", "kind_of_order_is_decided_in_this_method": false}, "notes_on_the_results": {"notes": ["By the unsettled areas, the line of largest area, at 107 cm⁻¹ and of symmetry B1g, has an efficiency of 126 × 10⁻⁹ per cm and steradian, and 22% of the area of all the lines. Together, they have 567 × 10⁻⁹ per cm and steradian.", "The line at 803 cm⁻¹ is 66% as strong as the strongest, so the calculation's error could make them change places.", "In the vibration at 107 cm⁻¹, with the largest move of an atom taken as 0.1 Å, the first-order changes of length include −0.06 to +0.06 Å for Gd–O (2.43 Å long) and −0.06 to +0.06 Å for K–O (2.84 to 3.39 Å long, and changing most at 3.39).", "For the three strongest lines by the unsettled areas, the sites with at least 15% of the kinetic energy are: Gd (88%) in the B1g line at 107 cm⁻¹; O1 (77%) in the A1g line at 803 cm⁻¹; O2 (100%) in the B1g line at 477 cm⁻¹. An element's sites are numbered in the structure's order.", "In its harmonic spectrum, by frozen waves, a mode at Γ or on the zone's boundary is too soft, beside the calculation's noise, to be sure of its frequency or that it's real.", "The remaining notes are on the crystal's structure and ground state.", "The magnetic order is undecided, since the lowest states are too close to rank with confidence.", "The gap depends on the order: in r²SCAN and on the same k-points, another state, with opposed spins and no net moment, has a gap that is 0.31 eV wider."]}, "run_times": {"this_property": ["r²SCAN finite-difference Γ-point phonons with their ground state (18 atoms, 36 k-points, spin-polarised): 2.6 min on 16 vCPUs (Intel Xeon).", "PBEsol single point, 2 runs (18 atoms, spin-polarised): 13 s (36 k-points) and 29 s (150 k-points) on 4 vCPUs (Intel Xeon).", "PBEsol DFPT Raman tensors and χ⁽²⁾ with their ground state (18 atoms, 48 k-points, 4×4×4 k-mesh for the field's response in a reduced basis, spin-polarised): 10 min on 16 vCPUs (Intel Xeon).", "PBEsol single point with band energies, 2 runs (18 atoms, 150 k-points, spin-polarised): 13 s (bands at 44 k-points) and 15 s (bands at 21 k-points) on 16 vCPUs (Intel Xeon).", "Together these used 3.6 vCPU-hours."]}}